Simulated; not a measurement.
{"formula": "K3AgMgCl6", "space_group": "R-3m", "property": "relaxed structure and formation energy", "method": {"name": "r²SCAN+rVV10", "program": "dft"}, "notes": ["A learned potential took the relaxation's first steps, and DFT finished it. No distortion of lower symmetry was looked for, except any that an order of spins or orbitals brings, so the crystal may be unstable against one.", "The hull is built from a list of measured and predicted phases of these elements, in the same method. Most of those were relaxed by a learned potential and then loosely by DFT, which in a few left the potential's cell as it was.", "In our tests the cohesive energies of 22 transition metals missed by 0.4 eV per atom on average, and a compound carries its elements' errors in proportion.", "The formation energy is relative to bcc K, fcc Ag, hcp Mg and Cl₂ molecules.", "Our list of phases has no other structure of this formula, so none was compared.", "r²SCAN+rVV10 puts Cu's and Ag's filled d levels too high, so such a compound's gap is typically 1 to 2 eV too narrow, and can close."], "values": {"formation_energy_eV_per_atom": -1.928, "energy_above_hull_meV_per_atom": 72, "cohesive_energy_eV_per_atom": 3.35, "band_gap_eV": 3.83, "gap_is_direct": false, "least_direct_gap_eV": 3.87, "density_g_per_cm3": 2.48, "volume_Å3_per_atom": 28.14, "magnetic_order": "none", "dimensions_of_bonding": 3, "is_polar": false, "nearest_neighbours_Å": {"Mg–Cl": 2.52, "Ag–Cl": 2.76, "K–Cl": 3.06}, "neighbours": {"K": "6 Cl (2 at 3.06 and 4 at 3.19 Å)", "Ag": "6 Cl at 2.76 Å [AgCl₆ octahedron, angles 79 to 101°]", "Mg": "6 Cl at 2.52 Å [MgCl₆ octahedron]", "Cl": "1 Mg at 2.52 Å, 1 Ag at 2.76 Å and 3 K (1 at 3.06 and 2 at 3.19 Å)"}, "shortest_distances_of_other_pairs_Å": {"Ag–Mg": 3.35, "K–Mg": 3.82}, "lowest_mixture_of_other_formulas": [{"formula": "K4MgCl6", "space_group": "R-3c", "share_of_atoms": 0.667, "formation_energy_eV_per_atom": -2.296, "structure_is_from": "Alexandria"}, {"formula": "AgCl", "space_group": "Fm-3m", "share_of_atoms": 0.182, "formation_energy_eV_per_atom": -0.673, "structure_is_from": "the Materials Project"}, {"formula": "KMgCl3", "space_group": "Pnma", "share_of_atoms": 0.151, "formation_energy_eV_per_atom": -2.292, "structure_is_from": "Alexandria"}], "energy_above_that_mixture_meV_per_atom": 72}, "structure": {"cell": {"a": 12.653, "c": 6.698}, "sites": [["K", "9d", 0.5, 0, 0.5], ["Ag", "3b", 0, 0, 0.5], ["Mg", "3a", 0, 0, 0], ["Cl", "18h", 0.0928, 0.9072, 0.2214]], "relaxed_in": "r²SCAN+rVV10", "before_relaxation": {"source": "a calculated one, made by putting other elements into a structure from the Materials Project or the Crystallography Open Database and relaxing it with the learned potential PET-OMat", "space_group": "R-3m", "cell": {"a": 12.927, "c": 6.835}, "sites": [["K", "9d", 0.5, 0, 0.5], ["Ag", "3b", 0, 0, 0.5], ["Mg", "3a", 0, 0, 0], ["Cl", "18h", 0.0915, 0.9085, 0.2187]]}}, "notes_on_the_results": {"notes": ["Through its 6 Cl, Ag shares faces with 2 Mg. Through its 6 Cl, Mg shares faces with 2 Ag. That count leaves out K.", "No moments survive from a start with parallel spins.", "The band gap is indirect, from the zone-boundary point k = (0.5, 0.5, 0) to Γ. The least direct gap lies at Γ. Here k is in the reciprocal axes of the conventional cell."], "on_the_method": {"known_error": "On compounds with a large volume per atom in our tests, it missed measured formation enthalpies by 0.06 eV per atom and volumes by 1.7% on average. Its competing phases and elements may have used any of our builds. Put on one zero, their energies agreed within 0.13 meV per atom in nine of ten, but about one magnetic run in fifty ended in another state."}}, "run_times": {"relaxation_and_ground_state": ["The learned potential PET-MAD, first guess at the structure, which DFT may not use (11 atoms): 15 s on 4 vCPUs (AMD EPYC).", "r²SCAN+rVV10 single point, 2 runs (11 atoms): 20 s (135 k-points) and 22 s (32 k-points, spin-polarised) on 4 vCPUs (Intel Xeon).", "r²SCAN+rVV10 relaxation (11 atoms, 32 k-points, 5 steps): 24 s on 4 vCPUs (Intel Xeon).", "r²SCAN+rVV10 single point with band energies, 2 runs (11 atoms, 32 k-points): 18 s (bands at 33 k-points) and 20 s (bands at 34 k-points) on 4 vCPUs (Intel Xeon).", "Together these used 7.9 vCPU-minutes."]}}